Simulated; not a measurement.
{"formula": "Nb12IrAl3", "space_group": "Pmmm", "property": "plasma frequency and Fermi velocity", "method": {"name": "r²SCAN", "program": "The DFT code and BoltzTraP2 26.3.1", "known_error": "In our tests on 28 metals, its plasma frequencies missed the measured ones by 13% in the median and were mostly too high, most of all in the magnets Fe and FeSn, at 1.7 and 2.6 times the measured."}, "notes": ["BoltzTraP2 interpolated the bands from 2347 irreducible k-points. The sums over the Fermi surface are at 300 K, without spin–orbit coupling. The plasma frequency is Drude's, unscreened. All electrons are taken to have one mean free path λ, which isn't calculated. Correlations that make electrons heavier are left out."], "structure": {"cell": {"a": 5.165, "b": 5.166, "c": 10.373}, "sites": [["Nb", "2m", 0, 0.2537, 0], ["Nb", "2n", 0, 0.2456, 0.5], ["Nb", "2s", 0.5, 0, 0.1192], ["Nb", "2s", 0.5, 0, 0.3707], ["Nb", "4x", 0.2523, 0.5, 0.2471], ["Ir", "1f", 0.5, 0.5, 0], ["Al", "1h", 0.5, 0.5, 0.5], ["Al", "2q", 0, 0, 0.252]], "relaxed_in": "r²SCAN", "starting_structure": "a calculated one from the Alexandria database"}, "values": {"plasma_frequency_eV": 2.94, "rms_fermi_velocity_1e5_m_per_s": 2.46, "resistivity_times_mean_free_path_1e-16_ohm_m2": 15.0, "lowest_plasma_frequency_eV": 2.71, "highest_plasma_frequency_eV": 3.14, "resistivity_times_mean_free_path_along_best_axis_1e-16_ohm_m2": 13.2, "resistivity_times_mean_free_path_along_worst_axis_1e-16_ohm_m2": 17.6}, "ground_state": {"method": "r²SCAN", "program": "dft", "energy_above_hull_meV_per_atom": 10, "magnetic_order": "none"}, "notes_on_the_results": {"notes": ["The plasma frequency is 3.14 eV along b, 2.95 along a and 2.71 along c, with a root mean square of 2.94. On their own k-mesh, these sums have 0.94 states per eV and atom at the Fermi level.", "The resistivity times λ is 13.2 × 10⁻¹⁶ Ω m² along b, 14.8 along a and 17.6 along c, with a harmonic mean of 15.0."]}, "run_times": {"this_property": ["r²SCAN single point with band energies, 11 runs (16 atoms, 180 k-points): from 16 s (bands at 64 k-points) to 49 s (bands at 783 k-points) on 16 vCPUs, summing to 5.8 min.", "BoltzTraP2, band interpolation and Boltzmann transport, 5 runs (16 atoms): from 3 s (11 bands, 64 irreducible k-points) to 31 s (12 bands, 2,347 irreducible k-points) on 4 vCPUs (Intel Xeon), summing to 49 s.", "Together these used 96 vCPU-minutes."]}}